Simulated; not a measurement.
{"formula": "Fr2RbVF6", "space_group": "R-3m", "property": "magnetocrystalline anisotropy and orbital moments", "method": {"name": "r²SCAN with spin–orbit coupling, in the projected form, by second variation", "program": "dft", "known_error": "Our tests hardly cover such a crystal, and so don't give its error. r²SCAN has no unique form for spins that can tilt. On 60 random magnets with small cells, in the DFT code but with older PAW data and coarser k-meshes, the spin–orbit part in its multicollinear form, which we trust less, differed from the projected form's by a median of 21%, and had the other sign for 6. In the projected form, second variation came within 10% of self-consistent runs for 56 of the 58 of those that had both."}, "notes": ["These values belong to the calculated collinear order, which may well not be the real one, and another order would have others.", "With so heavy an element, second variation can be a third off a self-consistent result.", "The anisotropy is for 0 K, and includes the dipolar energy. We haven't tested the orbital moments against measurements.", "The remaining notes are on the crystal's structure and ground state.", "Nearly all the compounds of Fr from which the hull is built are copies of like elements' compounds, so a missing competing phase is likelier than usual.", "In our tests on five chlorides and bromides, the gap in r²SCAN with a U was up to 1.5 eV too narrow. We have tested no fluoride, whose gap may be several eV too narrow.", "r²SCAN+U can choose the wrong magnetic order, or give one to a crystal that really has none.", "With a U, an order of the d orbitals can distort a crystal far more than it really does."], "caution": "Some of these results are doubtful; see the notes after them.", "structure": {"cell": {"a": 6.57, "c": 16.194}, "sites": [["Fr", "6c", 0, 0, 0.2492], ["Rb", "3a", 0, 0, 0], ["V", "3b", 0, 0, 0.5], ["F", "18h", 0.14, 0.86, 0.5697]], "relaxed_in": "r²SCAN+U (U = 1 eV on V)", "starting_structure": "a guess, made by putting other elements into another crystal's structure, with its cell estimated from like compounds, by learned potentials and a fit to DFT's volumes"}, "values": {"anisotropy_constant_MJ_per_m3": -0.092, "anisotropy_energy_meV_per_magnetic_atom": -0.12, "easy_plane_at_right_angles_to": "c", "direction_is_clear_of_the_known_error": null, "spin_magnetisation_T": 0.12, "orbital_moments_μB": {"spins along c": {"V": -0.024}, "spins along [−0.41 1 0]": {"V": -0.035}}}, "ground_state": {"method": "r²SCAN+U", "program": "dft", "energy_above_hull_meV_per_atom": 0, "magnetic_order": "ferromagnetic", "kind_of_order_is_decided_in_this_method": false}, "notes_on_the_results": {"notes": ["These values may be far off, even in sign, since it is an insulator whose V has 2 of one spin's d orbitals, and none of the other's, over 80% full.", "Spin–orbit coupling is added to the collinear state by second variation. In r²SCAN the spin moments within atomic spheres are V 1.54 μB. This calculation leaves out the U, so its moments and gap differ from the ground state's. Without spin–orbit coupling, and on a rough k-mesh, the gap is about 1.2 eV.", "The spins come out lying in the plane at right angles to c. Along c they cost 0.116 meV per magnetic atom more, so K = −0.092 MJ/m³. In our tests on insulators semilocal functionals have missed by as much as this K, so which direction is easiest is in some doubt.", "In meV per magnetic atom, the energy along [−0.41 1 0] less that along c is made of −0.115 from spin–orbit coupling in second variation and −0.001 from the dipolar fields between the atoms (without a sample's shape). Half the change in each element's spin–orbit energy is Fr +0.017, Rb +0.000, V −0.117, F −0.016. That splits what two elements cause together equally between them, and would add up to the first part if second order were exact.", "Orbital moments are means over a site's atoms, projected on orthogonalised (Löwdin) atomic orbitals, in second variation, and positive where parallel to the atom's spin.", "The anisotropy field 2|K|/M would be 2.01 T, but no field, magnetic hardness or energy product is given as a value where μ₀M is under 0.2 T.", "The dipolar part is summed over the spin density of the run without spin–orbit coupling. It leaves out each atom's field on itself, taking an atom to be all the points that lie nearest to it. With touching spheres as the atoms, it would be −0.005 meV per magnetic atom, in place of −0.001.", "In its projected form, r²SCAN sees the spin density only along the direction that is being tested, so a tilt of the spins away from that direction has no exchange field.", "The finest k-mesh has 480 points, with a smearing of 0.05 eV. The directions are compared by their free energies at that smearing. The PAW data and the cutoff, of 627 eV, are the defaults of the DFT code.", "The remaining notes are on the crystal's structure and ground state.", "The crystal's structure is within 0.1 Å of space group Fm-3m.", "The crystal's relaxation began in space group R-3 with 10 atoms in the primitive cell, and ended within 0.03 Å of the higher symmetry of space group R-3m.", "The magnetic order is undecided, since the lowest states are too close to rank with confidence."]}, "run_times": {"this_property": ["r²SCAN single point (10 atoms, 60 k-points, spin-polarised): 1.9 min on 4 vCPUs (Intel Xeon).", "NumPy and SciPy, dipolar sum over the spin density: 18 s on 4 vCPUs (Intel Xeon).", "r²SCAN single point with force-theorem magnetic anisotropy, continued from the converged state (10 atoms, 60 k-points, 480-point k-mesh for the non-self-consistent bands, spin-polarised): 13 min on 4 vCPUs (Intel Xeon).", "Together these used 62 vCPU-minutes."]}}